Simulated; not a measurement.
{"property": "formation energy and charge levels of a defect in a 2D semiconductor or insulator", "host": "monolayer WS₂ (2H)", "formula": "WS2", "defect": "Mo on a site of W", "symbol": "Mo_W", "series": ["Atoms on a site of W, in monolayer WS₂, with what is put in changing", "Monolayers with Mo on the site of a cation, with the host changing", "Mo_W in monolayer WS₂, with the biaxial strain changing"], "method": "Plane-wave PAW DFT in our DFT code, on a free-standing monolayer that repeats only in its plane, with no symmetry and no vibrations. r²SCAN+rVV10 made 54 rough relaxations in a cell of 48 sites at one k-point, from different sites, remade bonds, random moves and net spins, and from the lowest neutral shapes among 120 relaxations in the learned potential PET-MAD and in another. r²SCAN+rVV10 relaxed the lowest few at each charge in the main cell of 108 sites at Γ, and HSE06, which has no dispersion here, relaxed the lowest few of those, and each charge's shape at the next. r²SCAN+rVV10 also tried HSE06's lowest. rev-vdW-DF2 relaxed only r²SCAN+rVV10's lowest, or failing that HSE06's. Each of these three functionals has its own lattice, which is held. Forces were brought under 0.025 eV/Å. The charges from −2 to +2 were tried. The screened hybrid is a single point on HSE06's structure. It is r²SCAN with a share of exact exchange that follows the sheet's calculated screening, from 7% at short range to 100% at long range. Spin–orbit coupling is only in the values that name it, which are single points with any moment along the normal. Each listed charge's lowest state in the main cell was tested by our DFT code's search for lower electronic states. A charged cell is corrected to a lone defect by our own form of the dielectric-slab correction (after Komsa and others, Phys. Rev. X 4, 031044), with r²SCAN+rVV10's static polarisabilities and the far atoms' potentials. The large cell has 243 sites.", "lab_check_and_known_error": "This kind missed its lab check for levels, sites and ionisation energies, and passed it for the type of doping. The levels were measured by tunnelling in Mo and W dichalcogenides on substrates, while these sheets are free, and are themselves uncertain by 0.1 to 0.35 eV. With spin–orbit shifts added, HSE06's one-electron levels missed 21 measured depths by 0.30 eV on average (14% of the gap, against a mark of 10%), mostly by being shallower, and ordered 87% of clearly different pairs rightly. Its charge transition levels missed 12 by 0.29 eV (15%), the screened hybrid's by 0.27 (14%), and both ordered only 55% rightly. HSE06 had the measured type of doping in 24 of 26 cases, and the site, shape or spin in 10 of 14, some of them measured on thicker crystals, and two hosts' ionisation energies missed by 3% on average. Before doubtful measurements were set aside those were 25 of 29, 10 of 15 and, for three hosts, 6%. No formation energy was checked against a measurement. In r²SCAN+rVV10, and mostly in Mo and W dichalcogenides, a cell about twice as large moved formation energies and levels by 0.02 eV on average (under 1% of the mean energy or gap), though a shallow carrier's can move by 0.2. In that functional VASP repeated 49 formation energies to 0.02 eV on average (0.7% of their mean size), and 99 levels to under 0.01 eV (0.3% of the gap). In 59 cases from across this kind, a search with three times the starts found an HSE06 state that was over 0.1 eV lower (4% of a typical gap) at 10 of 195 charges, by up to 0.85 eV, though at none in a Mo or W dichalcogenide.", "definitions": "A defect counts as named while its guests stay near their sites and no other atom leaves its own by most of a bond. Other defects of the same atoms, such as swaps, weren't searched in full. Charge transition levels are thermodynamic, between the lowest shapes and spins found at each charge, and include the weakly screened energy of charging a sheet in vacuum. Of the band gaps, only the screened hybrid's and G₀W₀'s have that energy too, so a level just beyond another method's edge (a negative depth) can be inside a free sheet's gap. The screened hybrid's depths can be a few tenths of an eV too large, as its gap is mostly wider than G₀W₀'s and lacks spin–orbit coupling. A substrate or a dielectric would narrow the gap, and make donors and acceptors shallower. A carrier spreads over the cell if its mean weight on the outer half of the atoms is over 60% of that on all. A charge that is only such a carrier isn't counted, and a method that doesn't hold a charge has no value for its levels. A defect that is positive at mid-gap acts as a donor, and one that is negative as an acceptor, while a neutral one may still be a deep trap. There two charges are given where a level lies within 0.1 eV, and a neutral defect's spread carrier counts as given up. The screening length is 2π times the in-plane polarisability. One-electron levels are Kohn–Sham eigenvalues above that method's valence band, aligned by the far atoms with no charge correction. They're among the ten bands on either side of the last filled one, less those that spread over the cell. Without spin or spin–orbit coupling each holds two electrons. HSE06's solid reservoirs have r²SCAN+rVV10's cells, which are scaled to its own minimum unless they hold layers, chains or molecules. In a limit that is rich in one of the host's elements, the monolayer sets the other's, and no further compound is considered. A method in which the monolayer is unstable against its elements has no such limits. Heights count from the bent sheet, and nearest atoms are in Å from the defect's middle, with z along the normal. Moments are Hirshfeld's. A small v is a vacancy.", "notes": ["At the charge +2, r²SCAN+rVV10 didn't hold a further hole at the defect.", "At the charge +1, r²SCAN+rVV10 didn't hold a further hole at the defect.", "At the charge -1, r²SCAN+rVV10 didn't hold a further electron at the defect.", "At the charge -2, r²SCAN+rVV10 didn't hold a further electron at the defect."], "host_values": {"lattice_constants_Å": {"HSE06": [3.159], "r²SCAN+rVV10": [3.17], "rev-vdW-DF2": [3.173]}, "bonds_in_HSE06_Å": {"W–S": [2.4]}, "band_gap_eV": {"HSE06": 2.36, "screened hybrid": 2.93, "r²SCAN+rVV10": 1.97, "rev-vdW-DF2": 1.86, "r²SCAN+rVV10 with spin–orbit coupling": 1.71, "G₀W₀ from r²SCAN, on HSE06's structure": 2.7}, "valence_band_from_the_vacuum_eV": {"HSE06": -6.11, "screened hybrid": -6.43, "r²SCAN+rVV10": -5.95, "rev-vdW-DF2": -5.93, "r²SCAN+rVV10 with spin–orbit coupling": -5.72}, "static_screening_length_in_r²SCAN+rVV10_Å": 37.7, "formation_energy_eV_per_formula_unit": {"HSE06": -2.74, "r²SCAN+rVV10": -2.55, "rev-vdW-DF2": -2.49}}, "formation_energy_when_neutral_eV": {"from bcc Mo and bcc W": {"HSE06": -0.2, "r²SCAN+rVV10": -0.25, "rev-vdW-DF2": -0.21, "r²SCAN+rVV10 in the large cell": -0.25}, "on the two limits": "They are lower bounds, since a guest's own compounds with the host's elements may form first, which can raise them by several eV.", "W-rich, with Mo from bcc Mo": {"HSE06": -0.2, "r²SCAN+rVV10": -0.25, "rev-vdW-DF2": -0.21}, "S-rich, with Mo from bcc Mo": {"HSE06": -2.95, "r²SCAN+rVV10": -2.8, "rev-vdW-DF2": -2.7}}, "charge_with_the_Fermi_level_at_mid_gap": {"HSE06": "0", "screened hybrid": "0", "r²SCAN+rVV10": "0", "rev-vdW-DF2": "0"}, "charges_stable_within_the_gap": {"HSE06": [0], "screened hybrid": [0]}, "charge_transition_levels": [], "agreement_of_the_methods": "HSE06, r²SCAN+rVV10 and rev-vdW-DF2 agree on the sign of the formation energy from the elements, and span 0.05 eV, or 20% of the largest. HSE06, screened hybrid, r²SCAN+rVV10 and rev-vdW-DF2 agree on its charge at mid-gap.", "states": [{"charge": 0, "method": "HSE06", "net_spin_μB": 0, "structure": "One Mo lies on a site of W, with 6 S at 2.40 Å and 6 W at 3.16 Å.", "Bader_charges_e": ["Mo +1.27"], "one_electron_levels_in_the_gap_eV": {"HSE06": [], "r²SCAN+rVV10 with spin–orbit coupling": []}, "nearest_atoms": ["Mo 0.00 0.00 0.00", "S -1.58 -0.91 1.55", "S 0.00 1.82 1.56", "S 0.00 1.82 -1.55", "S -1.58 -0.91 -1.55", "S 1.58 -0.91 1.56", "S 1.58 -0.91 -1.55", "W 1.57 2.74 0.00", "W -3.16 0.00 0.00", "W -1.58 -2.73 0.00", "W -1.57 2.74 0.00", "W 1.58 -2.73 0.00", "W 3.16 -0.01 0.00"]}], "run_times": ["r²SCAN+rVV10 single point in our DFT code (48 atoms): 13 s on 4 vCPUs (AMD EPYC).", "r²SCAN+rVV10 rough relaxations of the search, up to eight in turn, in our DFT code, 14 runs (48 atoms): 31 to 1,346 s each on 4 vCPUs (AMD EPYC, Intel Xeon).", "relaxations with a learned potential, and not DFT (48 atoms): 12 s on one shared H100.", "relaxations with the learned potential PET-MAD, and not DFT (48 atoms): 151 s on 16 vCPUs (AMD EPYC).", "r²SCAN+rVV10 single point in our DFT code, 3 runs (108 atoms): 21 to 27 s each on 16 vCPUs (AMD EPYC).", "r²SCAN+rVV10 relaxation in our DFT code, 5 runs (108 atoms): 28 to 152 s each on 16 vCPUs (AMD EPYC, Intel Xeon).", "HSE06 single point in our DFT code (108 atoms): 15 s on one H200.", "HSE06 relaxation in our DFT code (108 atoms): 11 s on one H200.", "HSE06 search for a lower electronic state in our DFT code (108 atoms): 32 s on one H200.", "r²SCAN+rVV10 search for a lower electronic state in our DFT code (108 atoms): 181 s on 16 vCPUs (AMD EPYC).", "screened hybrid single point in our DFT code (108 atoms): 20 s on one H200.", "screened hybrid single point with a search for a lower electronic state in our DFT code (108 atoms): 36 s on one H100.", "rev-vdW-DF2 single point in our DFT code (108 atoms): 19 s on 16 vCPUs (AMD EPYC).", "rev-vdW-DF2 relaxation with a search for a lower electronic state in our DFT code (108 atoms): 30 s on 16 vCPUs (AMD EPYC).", "r²SCAN+rVV10 spin–orbit single point in our DFT code (108 atoms): 9 s on one H200.", "r²SCAN+rVV10 spin–orbit single point with a search for a lower electronic state in our DFT code (108 atoms): 20 s on one H200.", "r²SCAN+rVV10 single point in our DFT code (243 atoms): 12 s on one H100.", "r²SCAN+rVV10 relaxation in our DFT code (243 atoms): 13 s on one H200."]}